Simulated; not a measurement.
{"formula": "YMn6GaGe5", "space_group": "P-6m2", "property": "altermagnetism and spin splitting", "method": {"name": "r²SCAN", "program": "dft", "known_error": "Its classing of a given order agreed with a second analysis for all 137 antiferromagnets in our tests, so it is as sure as the calculated order and structure."}, "notes": ["The remaining notes are on the crystal's structure and ground state.", "r²SCAN can give a metal moments that are too large, or that the real one lacks, and can choose the wrong order.", "r²SCAN's large moments on Mn made several metals' volumes over 5% too large in our tests."], "caution": "The crystal's structure or ground state is in some doubt; see the notes after the results.", "structure": {"cell": {"a": 5.284, "c": 8.233}, "sites": [["Y", "1a", 0, 0, 0], ["Mn", "6n", 0.5006, 0.4994, 0.2502], ["Ga", "1d", "1/3", "2/3", 0.5], ["Ge", "1c", "1/3", "2/3", 0], ["Ge", "1e", "2/3", "1/3", 0], ["Ge", "1f", "2/3", "1/3", 0.5], ["Ge", "2g", 0, 0, 0.3476]], "relaxed_in": "r²SCAN", "starting_structure": "a calculated one, made by putting other elements into a structure from the Materials Project or the Crystallography Open Database and relaxing it with the learned potential PET-OMat"}, "values": {"is_altermagnet": false, "largest_spin_moment_within_a_sphere_μB": 3.26, "best_other_order_less_best_altermagnet_meV_per_magnetic_atom": -48}, "ground_state": {"method": "r²SCAN", "program": "dft", "energy_above_hull_meV_per_atom": 42, "magnetic_order": "antiferromagnetic"}, "notes_on_the_results": {"notes": ["In the calculated order, spins are opposed in 2/3 of the Mn–Mn pairs at 2.63 Å and in none at 2.65 Å. The real crystal's pattern can be another.", "It isn't an altermagnet, since a translation takes one spin's atoms to the other's, which makes the two spins' bands the same at every k-point. Of the orders that were searched, the best altermagnet lies 48 meV per Mn higher. That compares the best order of each sort on the structure and k-points of the search's rougher runs, and so leaves out what each gains by relaxing.", "The remaining notes are on the crystal's structure and ground state.", "In its magnetic order, a distortion strains the crystal by up to 0.3% and shifts atoms by up to 0.09 Å, which is averaged out in the structure that is given."]}}